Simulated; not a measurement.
{"formula": "Ta3Fe2", "space_group": "P4/mmm", "property": "magnetic ground state among collinear orders", "method": {"name": "r²SCAN", "program": "dft", "known_error": "On metals of V to Ni other than oxides and halides in our tests, it told rightly whether a magnet has a net moment or is an antiferromagnet in 82 of 96, made strong magnets' net moments 14% too large on average, and gave moments to 13 of 22 that have no magnetic order. Its competing phases and elements may have used any of our builds. Put on one zero, their energies agreed within 0.13 meV per atom in nine of ten, but about one magnetic run in fifty ended in another state."}, "notes": ["The moments are spins alone, and a site's is that within a sphere whose radius is about 0.4 of its atom's shortest bond.", "A label such as Ta1 counts that element's sites, in the structure's order.", "The values with spin–orbit coupling rest on a further run, with no atom moved and the spins started along c. All the others leave it out.", "The polarisation is averaged over about 0.1 eV.", "Moments that are too large can reverse the polarisation's sign, as they do in iron.", "r²SCAN puts the magnetic metals Cr, Fe and Co too low in energy beside many of their compounds, so one that has been made can seem unstable, most of all where that element is among its competing phases.", "In our tests r²SCAN made most magnetic metals' net moments too large, a few by over half. A weak moment can be several times too large, and even a large one may not be real."], "caution": "Some of these results are doubtful; see the notes after them.", "structure": {"cell": {"a": 3.087, "c": 15.936}, "sites": [["Ta", "1a", 0, 0, 0], ["Ta", "1d", 0.5, 0.5, 0.5], ["Ta", "2g", 0, 0, 0.1906], ["Ta", "2g", 0, 0, 0.3828], ["Fe", "2h", 0.5, 0.5, 0.096], ["Fe", "2h", 0.5, 0.5, 0.2887]], "relaxed_in": "r²SCAN", "starting_structure": "a calculated one from the Alexandria database"}, "values": {"magnetic_order": "ferromagnetic", "kind_of_order_is_decided_in_this_method": false, "net_moment_μB_per_formula_unit": 1.97, "magnetisation_T": 0.3, "site_moments_μB": {"Ta1": -0.32, "Ta2": -0.08, "Ta3": -0.33, "Ta4": -0.21, "Fe1": 1.69, "Fe2": 1.69}, "spin_polarisation_at_fermi_level_percent": 49, "with_spin_orbit": {"sizes_of_spin_moments_μB": {"Ta": {"from": 0.09, "to": 0.32}, "Fe": 1.69}, "net_spin_moment_μB_per_formula_unit": 1.97}, "without_it_on_the_same_k_points": {"sizes_of_spin_moments_μB": {"Ta": {"from": 0.09, "to": 0.33}, "Fe": 1.69}, "net_spin_moment_μB_per_formula_unit": 1.92}, "list_of_orders": [{"order": "parallel spins", "energy_meV_per_magnetic_atom": 0}, {"order": "spins opposed in none of the Fe1–Fe1 pairs at 3.06 Å, none of the Fe1–Fe2 pairs at 3.07 Å and all of the Fe2–Fe2 pairs at 6.73 Å", "energy_meV_per_magnetic_atom": 0.5}, {"order": "spins opposed in all of the Fe1–Fe1 pairs at 3.06 Å, none of the Fe1–Fe2 pairs at 3.07 Å and none of the Fe2–Fe2 pairs at 6.73 Å", "energy_meV_per_magnetic_atom": 15.2}]}, "ground_state": {"method": "r²SCAN", "program": "dft", "energy_above_hull_meV_per_atom": 54}, "notes_on_the_results": {"notes": ["By their coarse meshes of k-points, the list's energies can be several meV off.", "Learned potentials relaxed some other structures of this formula and put them higher, and DFT didn't calculate them, so one may still be lower.", "The magnetic order is undecided, since the lowest states are too close to rank with confidence. One of them has opposed spins and no net moment, and the values are for another. The opposed moments on Ta are too small to count in the order's name, and over 0.5 μB they would make it ferrimagnetic.", "This is the lowest state found from 35 collinear starts. The list's distances and energies, per Fe, are from rougher runs with fewer k-points, on the structure relaxed from parallel spins. With the two compared states relaxed and with the full k-points, the best other state lies 1.1 meV per Fe higher. The list leaves out further states, from +16.0 up."]}}